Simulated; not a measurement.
{"formula": "Ca2Sc3Sn4", "space_group": "P2_1/c", "property": "relaxed structure and formation energy", "method": {"name": "r²SCAN", "program": "dft", "known_error": "On alloys and other crystals with few anions or none in our tests, it missed measured formation enthalpies by 0.05 eV per atom and volumes by 1.5% on average. Its competing phases and elements may have used any of our builds. Put on one zero, their energies agreed within 0.13 meV per atom in nine of ten, but about one magnetic run in fifty ended in another state."}, "notes": ["A learned potential took the relaxation's first steps, and DFT finished it. No distortion of lower symmetry was looked for, except any that an order of spins or orbitals brings, so the crystal may be unstable against one.", "The values with spin–orbit coupling rest on a further run, with no atom moved and the spins started along c. All the others leave it out.", "The hull is built from a list of measured and predicted phases of these elements, in the same method. Most of those were relaxed by a learned potential and then loosely by DFT, which in a few left the potential's cell as it was.", "In our tests the cohesive energies of 22 transition metals missed by 0.4 eV per atom on average, and a compound carries its elements' errors in proportion.", "The states at the Fermi level are averaged over about 0.1 eV.", "A label such as Sc1 counts that element's sites, in the structure's order.", "Our list of phases has no other structure of this formula, so none was compared.", "r²SCAN puts grey tin, the reference for Sn, about 0.1 eV per atom too far below white tin, the metal (against the real difference in Mehl et al., arXiv:2010.07168). So a metal's formation energy can be about 0.1 eV too high for each Sn atom, as our fit to measured intermetallics also finds, with a wide scatter. That changes its energy above the hull only where elemental Sn is a competing phase."], "caution": "Some of these results are doubtful; see the notes after them.", "values": {"formation_energy_eV_per_atom": -0.774, "energy_above_hull_meV_per_atom": 0, "cohesive_energy_eV_per_atom": 4.03, "band_gap_eV": 0.0, "states_at_fermi_level_per_eV_per_atom": 0.27, "unenhanced_sommerfeld_coefficient_mJ_per_K2_per_mol_of_atoms": 0.64, "density_g_per_cm3": 4.88, "volume_Å3_per_atom": 26.08, "magnetic_order": "ferromagnetic", "kind_of_order_is_decided_in_this_method": false, "net_moment_μB_per_formula_unit": 0.93, "formation_energy_with_spin_orbit_eV_per_atom": -0.776, "band_gap_with_spin_orbit_eV": 0.0, "states_at_fermi_level_with_spin_orbit_per_eV_per_atom": 0.27, "dimensions_of_bonding": 3, "is_polar": false, "nearest_neighbours_Å": {"Sc–Sn": 2.94, "Ca–Sn": 3.18}, "neighbours": {"Ca": "7 Sn at 3.18 to 3.48 Å, 4 Sc (1 at 3.72, 2 at 3.78 and 1 at 3.81 Å) and 3 Ca (2 at 4.00 and 1 at 4.06 Å)", "Sc1": "6 Sn (2 at 2.98, 2 at 3.14 and 2 at 3.16 Å), 4 Sc (2 at 3.44 and 2 at 3.55 Å) and 4 Ca (2 at 3.72 and 2 at 3.81 Å)", "Sc2": "6 Sn at 2.94 to 3.07 Å, 2 Sc at 3.44 and 3.55 Å and 2 Ca at 3.78 Å", "Sn1": "5 Sc at 2.94 to 3.16 Å, 1 Sn at 2.97 Å and 3 Ca (1 at 3.22, 1 at 3.28 and 1 at 3.46 Å)", "Sn2": "4 Sc at 2.95 to 3.14 Å, 1 Sn at 2.96 Å and 4 Ca at 3.18 to 3.48 Å"}, "lowest_mixture_of_other_formulas": [{"formula": "CaSn", "space_group": "Cmcm", "share_of_atoms": 0.444, "formation_energy_eV_per_atom": -0.75, "structure_is_from": "the Materials Project"}, {"formula": "Sc5Sn3", "space_group": "P6_3/mcm", "share_of_atoms": 0.381, "formation_energy_eV_per_atom": -0.753, "structure_is_from": "the Materials Project"}, {"formula": "Sc6Sn5", "space_group": "Ibam", "share_of_atoms": 0.175, "formation_energy_eV_per_atom": -0.729, "structure_is_from": "the Materials Project"}], "energy_above_that_mixture_meV_per_atom": -27}, "structure": {"cell": {"a": 7.96, "b": 8.088, "c": 7.656, "beta": 107.77}, "sites": [["Ca", "4e", 0.3119, 0.1786, 0.44], ["Sc", "2a", 0, 0, 0], ["Sc", "4e", 0.2515, 0.6658, 0.2488], ["Sn", "4e", 0.0017, 0.1312, 0.6364], ["Sn", "4e", 0.4124, 0.5393, 0.64]], "relaxed_in": "r²SCAN", "before_relaxation": {"source": "a calculated one from the Alexandria database", "space_group": "P2_1/c", "cell": {"a": 7.973, "b": 8.088, "c": 7.681, "beta": 107.92}, "sites": [["Ca", "4e", 0.3127, 0.1767, 0.4422], ["Sc", "2a", 0, 0, 0], ["Sc", "4e", 0.2516, 0.6648, 0.2481], ["Sn", "4e", 0.003, 0.133, 0.6399], ["Sn", "4e", 0.4121, 0.54, 0.6406]]}}, "notes_on_the_results": {"notes": ["The formation energy is relative to fcc Ca, hcp Sc (ferromagnetic in r²SCAN, unlike the real metal; the moments lower that metal by about 40 meV per Sc atom) and grey Sn.", "The relaxed crystal is itself among the listed phases, one from Alexandria.", "The magnetic order is undecided, since the lowest states are too close to rank with confidence. DFT often gives a metal weak moments that the real one lacks, so this one's may not be real.", "It has no gap, as the valence and conduction bands overlap, by at least 0.26 eV.", "With spin–orbit coupling it has no gap, as the valence and conduction bands, of both spins together, overlap by at least 0.16 eV. Without it there is none, as they overlap by at least 0.16 eV. The two overlaps come from different k-points, so a change in them needn't all be the coupling's."]}, "run_times": {"relaxation_and_ground_state": ["The learned potential PET-MAD, first guess at the structure, which DFT may not use (18 atoms): 11 s on 4 vCPUs (AMD EPYC).", "r²SCAN single point (18 atoms, 3×3×3 k-mesh, spin-polarised): 38 s on 4 vCPUs (AMD EPYC).", "r²SCAN single point, 14 runs: from 9 s (18 atoms, 72 k-points, light settings) to 2.2 min (72 atoms, 24 k-points, spin-polarised, light settings) on 16 vCPUs (AMD EPYC), summing to 10 min.", "r²SCAN relaxation (18 atoms, 90 k-points, spin-polarised, 5 steps): 51 s on 16 vCPUs (AMD EPYC).", "r²SCAN single point with band energies, 4 runs (18 atoms, 224 k-points, spin-polarised): from 47 s (bands at 11 k-points) to 86 s (bands at 26 k-points) on 16 vCPUs, summing to 4.5 min.", "r²SCAN single point with density of states (18 atoms, 40 k-points, 320-point k-mesh for the density of states, spin-polarised): 40 s on 16 vCPUs (AMD EPYC).", "r²SCAN+SOC single point with density of states (18 atoms, 40 k-points, 320-point k-mesh for the density of states): 2.8 min on 16 vCPUs (AMD EPYC).", "r²SCAN+SOC single point with band energies (18 atoms, 40 k-points, bands at 20 k-points): 77 s on 16 vCPUs (AMD EPYC).", "Together these used 5.4 vCPU-hours."]}}